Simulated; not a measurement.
{"formula": "Cr2CoRu", "space_group": "Pmmm", "property": "relaxed structure and formation energy", "method": {"name": "r²SCAN", "program": "dft", "known_error": "On magnetic metals in our tests, it missed measured formation enthalpies by 0.08 eV per atom and volumes by 2% on average. Its competing phases and elements may have used any of our builds. Put on one zero, their energies agreed within 0.13 meV per atom in nine of ten, but about one magnetic run in fifty ended in another state."}, "notes": ["A learned potential took the relaxation's first steps, and DFT finished it. No distortion of lower symmetry was looked for, except any that an order of spins or orbitals brings, so the crystal may be unstable against one.", "The hull is built from a list of measured and predicted phases of these elements, in the same method. Most of those were relaxed by a learned potential and then loosely by DFT, which in a few left the potential's cell as it was.", "In our tests the cohesive energies of 22 transition metals missed by 0.4 eV per atom on average, and a compound carries its elements' errors in proportion.", "The states at the Fermi level are averaged over about 0.1 eV.", "A label such as Cr1 counts that element's sites, in the structure's order.", "Our list of phases has no other structure of this formula, so none was compared.", "r²SCAN puts the magnetic metals Cr, Fe and Co too low in energy beside many of their compounds, so one that has been made can seem unstable, most of all where that element is among its competing phases. In our tests, the formation energies of CoSb, Co₂P, Zr₂Co, HfCo₂, FeGe, FeSi and Cr₃Si lay about 0.1 to 0.2 eV per atom above measured ones, but those of Pt's alloys with Cr or Fe (CrPt₃, FePt, FePt₃ and Fe₃Pt) lay about as far below.", "The calculation leaves out spin–orbit coupling, which is strong on Ru, and can change or remove the moments, and with them the order and any gap.", "r²SCAN can give a metal moments that are too large, or that the real one lacks, and can choose the wrong order.", "r²SCAN's large moments on Cr made several metals' volumes over 5% too large in our tests."], "caution": "Some of these results are doubtful; see the notes after them.", "structure": {"cell": {"a": 2.965, "b": 4.102, "c": 4.209}, "sites": [["Cr", "1a", 0, 0, 0], ["Cr", "1f", 0.5, 0.5, 0], ["Co", "1d", 0.5, 0, 0.5], ["Ru", "1g", 0, 0.5, 0.5]], "relaxed_in": "r²SCAN", "before_relaxation": {"source": "a calculated one from the Alexandria database", "space_group": "P4/mmm", "cell": {"a": 3.642, "c": 3.597}, "sites": [["Cr", "2e", 0, 0.5, 0.5], ["Co", "1a", 0, 0, 0], ["Ru", "1c", 0.5, 0.5, 0]]}}, "values": {"formation_energy_eV_per_atom": 0.159, "energy_above_hull_meV_per_atom": 159, "cohesive_energy_eV_per_atom": 4.34, "band_gap_eV": 0.0, "states_at_fermi_level_per_eV_per_atom": 1.24, "unenhanced_sommerfeld_coefficient_mJ_per_K2_per_mol_of_atoms": 2.92, "density_g_per_cm3": 8.56, "volume_Å3_per_atom": 12.8, "magnetic_order": "ferrimagnetic", "kind_of_order_is_decided_in_this_method": false, "net_moment_μB_per_formula_unit": 3.0, "dimensions_of_bonding": 3, "is_polar": false, "nearest_neighbours_Å": {"Co–Ru": 2.53, "Cr–Cr": 2.53}, "neighbours": {"Cr1": "6 Cr (4 at 2.53 and 2 at 2.97 Å), 4 Co at 2.57 Å and 4 Ru at 2.94 Å", "Cr2": "6 Cr (4 at 2.53 and 2 at 2.97 Å), 4 Ru at 2.57 Å and 4 Co at 2.94 Å", "Co": "4 Ru at 2.53 Å, 8 Cr (4 at 2.57 and 4 at 2.94 Å) and 2 Co at 2.97 Å", "Ru": "4 Co at 2.53 Å, 8 Cr (4 at 2.57 and 4 at 2.94 Å) and 2 Ru at 2.97 Å"}, "lowest_mixture_of_other_formulas": [{"formula": "Cr", "share_of_atoms": 0.5}, {"formula": "Co", "share_of_atoms": 0.25}, {"formula": "Ru", "share_of_atoms": 0.25}], "energy_above_that_mixture_meV_per_atom": 159}, "notes_on_the_results": {"notes": ["The crystal's relaxation moved far from the starting structure.", "The crystal's relaxation began in space group P4/mmm with 4 atoms in the primitive cell, and didn't keep that symmetry.", "The formation energy is relative to antiferromagnetic bcc Cr, ferromagnetic fcc Co (lower in r²SCAN than its usual form) and hcp Ru.", "The magnetic order is undecided, since the runs disagree on how the lowest states rank."]}, "run_times": {"relaxation_and_ground_state": ["The learned potential PET-OMat, first guess at the structure, which DFT may not use (4 atoms): 7 s on 4 vCPUs (AMD EPYC).", "r²SCAN single point, 28 runs: from 8 s (4 atoms, 200 k-points, spin-polarised) to 93 s (8 atoms, 448 k-points, spin-polarised, light settings) on 4 vCPUs (Intel Xeon), summing to 13 min.", "r²SCAN single point (8 atoms, 432 k-points, spin-polarised, light settings): 10 s on 16 vCPUs (Intel Xeon).", "r²SCAN relaxation, 5 runs (4 atoms, spin-polarised): from 14 s (768 k-points, 6 steps) to 73 s (700 k-points, 15 steps) on 4 vCPUs (Intel Xeon), summing to 3.0 min.", "r²SCAN relaxation, 15 runs (spin-polarised): from 9 s (4 atoms, 756 k-points, 6 steps) to 76 s (4 atoms, 3,872 k-points, 7 steps) on 16 vCPUs (Intel Xeon), summing to 7.0 min.", "r²SCAN single point, 4 runs (spin-polarised): from 31 s (4 atoms, 160 k-points) to 3.5 min (8 atoms, 448 k-points, light settings) on 4 vCPUs (Intel Xeon), summing to 9.7 min.", "r²SCAN single point (8 atoms, 8×8×8 k-mesh, spin-polarised, light settings): 30 s on 16 vCPUs (Intel Xeon).", "r²SCAN single point with band energies (4 atoms, 3,872 k-points, bands at 642 k-points, spin-polarised): 48 s on 16 vCPUs (Intel Xeon).", "Together these used 3.9 vCPU-hours."]}}